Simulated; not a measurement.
{"material": "amorphous SiO₂/largely crystalline HfO₂ with an oxide layer of 50% Dy and 50% Gd, at 3.6×10¹⁴ cations/cm²", "family": "thinner and thicker dipole layers between amorphous silica and largely crystalline hafnia", "design": {"dopant": "Dy", "codopant": "Gd", "share": 50, "cations": 4}, "added_cations_1e14_per_cm2": {"Dy": 1.81, "Gd": 1.81}, "method": "Learned potentials made this structure. NEP89 quenched the two films, and PET-MAD relaxed them, and then, with every mass set to 25 u, melted the middle of the stack at 5000 K, held it at 3200 K for 4.5 ps, cooled it to 1400 K in 9 ps and then to 100 K, and relaxed it. r²SCAN in VASP at 420 eV (PAW, Γ point, dipole correction) then relaxed it for up to 12 steps, towards 0.12 eV/Å. Atoms tagged 0 stayed where the potentials put them, and those tagged 2 moved as one body. A threshold shift is the vacuum step of a blank, which is the same stack with a layer of HfO₂, less this stack's. The learned potential is poor for open 4f shells, so it melted Y in place of Dy, and only the DFT relaxation tells the two apart. There Dy is trivalent, with its 4f electrons held in the core, so their levels are left out of the gap. The learned potential is poor for open 4f shells, so it melted Y in place of Gd, and only the DFT relaxation tells the two apart. There Gd is trivalent, with its 4f electrons held in the core, so their levels are left out of the gap. Our DFT code has no PAW file of Eu, Gd or Yb with 4f in the core, so VASP calculated these cells. The undoped ones are our DFT code's. The blank's layer has as many cations as this one. What HSE06 adds to the blank is taken from a blank with eight. No cell was tested for whether bonds still join the silica to the hafnia.", "check_against_measurements": "At this dose the method failed its check. With La, Al and Y, mean shifts from the blank were 0.165 V off, where predicting no shift gives 0.166, though the three came out in the measured order. From the stack with no layer, which wasn't the check's zero, they were 0.05 V off. The measured values were interpolated or scaled from other doses, and the other elements and quantities are unchecked at this one. Measured with Dy alone, in other stacks: about −0.25 V from a 1 nm cap, of which an unknown share reached the interface (Van Elshocht et al., Journal of Vacuum Science and Technology B 27, 209, 2009). Measured with Gd alone, in other stacks: about −0.35 V from a cap of unknown dose, though +0.11 V without the gate's silicon overlayer (Caraveo-Frescas et al., Applied Physics Letters, 2012).", "limits": "There is no silicon channel, gate metal or fixed charge, and the layer was put at the interface by hand. The potentials have no explicit long-range electrostatics. PET-MAD's energies favour large dipoles more than r²SCAN's do, so it probably exaggerates differences between layers. The slab's free faces can set its gap. The melt's height is fixed by an assumed volume for each oxide, which the added thickness mostly repeats.", "note": "This is one small glass. Its step scatters from glass to glass by 0.6 to 1.2 V, depending on the layer, so only the mean of many is a prediction. A state's shares are of its weight inside VASP's PAW spheres, and another division would give other shares.", "caution": "Some of these results are doubtful; see the notes after them.", "zero_of_the_shifts": "The blank only adds HfO₂ to HfO₂, which should shift nothing, yet its vacuum step lies 0.21 ± 0.05 V from that of the stack with no layer, for an unknown cause. So the zero of these shifts is unsure by about that much, and those from the blank were mostly more negative than the measured ones.", "threshold_shift_of_all_cells_V": {"mean": -0.305, "standard_error": 0.072, "cells": 127, "mean_from_the_stack_with_no_layer": -0.09}, "r2SCAN": {"vacuum_step_hafnia_less_silica_eV": -1.777, "slab_gap_eV": 3.808, "highest_filled_state_shares": {"Si": 0.01, "O": 0.93, "Hf": 0.01, "Dy": 0.02, "Gd": 0.03}, "lowest_empty_state_shares": {"Si": 0.0, "O": 0.14, "Hf": 0.85, "Dy": 0.0, "Gd": 0.0}, "threshold_shift_V": 0.033, "largest_force_left_eV_per_angstrom": 0.148, "dopants": {"Dy": {"effective_coordination_number": 4.44, "oxygen_bond_angstrom": 2.235, "share_of_its_oxygens_on_Si": 0.56, "share_of_its_oxygens_on_Hf": 0.56}, "Gd": {"effective_coordination_number": 4.67, "oxygen_bond_angstrom": 2.242, "share_of_its_oxygens_on_Si": 0.33, "share_of_its_oxygens_on_Hf": 0.56}}, "Si_O_Si_bridges": 43, "oxygens_on_one_Si": 10, "O_O_bonds": 0}, "structure_from_the_learned_potentials": {"cell_angstrom": [10.5, 10.5, 28.0], "elements": "Si O O O O O O Si O Si O O Si O Si Si O O O O O O O Si O Si Si Si O Si O O Si O Si O O O Si Si O O O O O O Si Si O O O O O O Si Si O O O O O Si Si O O O O Si O Si O Si O Hf Hf O Hf Hf Hf O O Hf Hf O O Hf Hf O Hf O O O O O O O Hf O Hf Hf O O O Hf O O O O O O Hf O O Hf O O O Hf O O O Hf O O O Hf O Hf O O O O O O O Hf Hf O Hf Hf O O O O O O O Dy O O O Gd Gd Dy", "tags": "0001010101010001011001101010100111000001011010011110001100101100101111101222212122212212112121222111122122112211111112222221122111212121122121111111111111", "positions_angstrom": [[4.192, 7.309, 6.316], [10.113, 2.678, 6.992], [5.676, 0.878, 5.194], [7.03, 7.004, 12.154], [7.445, 2.252, 6.7], [4.483, 6.969, 12.854], [2.158, 2.069, 6.471], [5.608, 7.869, 12.075], [2.629, 6.923, 6.089], [2.32, 3.434, 12.237], [1.363, 6.406, 8.417], [5.061, 2.825, 10.468], [7.486, 5.762, 8.65], [6.693, 7.176, 8.537], [5.198, 10.013, 6.013], [8.07, 0.361, 9.783], [8.448, 8.192, 6.45], [7.864, 5.314, 10.125], [0.333, 8.819, 9.423], [10.499, 6.681, 6.049], [5.989, 3.708, 5.326], [0.475, 1.056, 9.466], [4.028, 0.157, 10.948], [3.377, 1.341, 7.266], [0.321, 0.632, 14.934], [1.363, 6.176, 6.789], [0.254, 5.694, 12.164], [5.959, 2.256, 6.076], [5.632, 1.407, 12.658], [1.162, 3.162, 7.152], [6.44, 9.789, 7.034], [6.569, 0.628, 10.29], [1.219, 7.468, 9.718], [1.325, 10.205, 11.421], [8.837, 1.728, 7.297], [5.156, 6.067, 5.957], [8.263, 9.516, 8.853], [6.666, 4.734, 7.696], [5.213, 7.354, 9.154], [2.841, 9.6, 11.334], [4.788, 8.552, 5.41], [6.33, 4.58, 11.998], [4.982, 5.726, 9.92], [4.737, 2.256, 7.176], [5.927, 8.982, 13.199], [1.644, 3.34, 8.708], [6.424, 5.077, 6.102], [5.291, 1.286, 11.115], [0.905, 4.226, 12.05], [3.582, 4.433, 11.864], [1.138, 6.475, 13.274], [8.926, 6.031, 7.967], [8.643, 1.626, 8.904], [3.774, 10.405, 6.682], [7.627, 5.552, 11.696], [0.16, 10.205, 10.298], [4.245, 7.67, 7.914], [7.83, 5.786, 5.602], [5.302, 8.262, 10.508], [1.404, 4.589, 6.466], [3.008, 9.317, 12.955], [9.479, 0.634, 15.729], [8.938, 6.659, 6.456], [8.978, 0.225, 6.684], [1.376, 8.467, 15.16], [2.813, 1.052, 8.764], [0.43, 6.556, 10.792], [1.788, 1.982, 9.585], [2.449, 2.681, 13.634], [4.974, 4.405, 11.006], [9.179, 10.472, 10.93], [8.029, 9.513, 7.242], [5.978, 9.498, 17.231], [9.566, 1.506, 22.379], [4.318, 9.34, 21.278], [0.82, 7.901, 22.803], [6.067, 1.505, 22.38], [0.827, 3.13, 17.514], [9.566, 6.756, 22.378], [4.281, 1.548, 18.628], [2.568, 8.223, 20.986], [7.816, 9.343, 21.281], [2.568, 6.753, 22.375], [4.372, 6.808, 18.838], [0.814, 5.46, 22.745], [0.817, 4.089, 21.277], [9.42, 5.68, 18.671], [7.812, 5.462, 22.752], [2.549, 0.507, 18.62], [0.745, 9.629, 19.0], [7.818, 2.655, 22.805], [7.686, 8.248, 15.387], [6.068, 2.975, 20.99], [9.49, 9.862, 16.882], [7.818, 7.904, 22.806], [4.316, 7.901, 22.804], [7.816, 4.093, 21.28], [9.582, 1.821, 16.962], [7.762, 8.279, 17.337], [6.046, 0.458, 18.64], [7.906, 9.603, 19.064], [2.567, 2.973, 20.984], [4.315, 2.652, 22.804], [4.258, 8.276, 17.461], [7.812, 0.213, 22.754], [9.555, 0.254, 20.794], [6.223, 4.276, 17.011], [2.254, 2.307, 11.062], [0.82, 2.651, 22.803], [2.563, 0.249, 20.793], [2.748, 5.505, 18.691], [7.718, 6.79, 18.822], [9.8, 7.292, 17.523], [2.663, 7.597, 13.923], [2.592, 8.19, 10.423], [4.031, 7.673, 15.459], [2.685, 9.66, 17.132], [0.818, 9.339, 21.277], [9.566, 8.227, 20.99], [6.062, 0.252, 20.794], [0.814, 0.21, 22.747], [4.317, 4.09, 21.277], [2.564, 5.498, 20.792], [4.38, 4.316, 19.128], [2.493, 4.268, 17.131], [6.067, 6.753, 22.379], [6.061, 5.502, 20.792], [6.031, 5.6, 18.576], [0.76, 1.763, 18.998], [9.533, 4.298, 17.192], [4.318, 0.21, 22.749], [7.882, 1.65, 18.999], [6.068, 8.226, 20.99], [6.05, 6.986, 16.986], [9.555, 5.502, 20.793], [7.787, 3.026, 17.509], [9.561, 0.476, 18.746], [9.567, 2.977, 20.99], [2.567, 1.504, 22.377], [0.888, 8.53, 17.043], [4.317, 5.459, 22.748], [2.157, 7.155, 17.708], [7.793, 4.308, 19.131], [0.808, 4.606, 19.101], [9.104, 5.459, 12.404], [4.374, 1.129, 15.316], [6.357, 1.695, 17.034], [6.075, 7.113, 14.737], [4.272, 9.581, 19.164], [8.129, 0.916, 14.986], [2.169, 1.73, 16.876], [4.335, 2.729, 16.785], [6.163, 0.327, 14.393], [2.401, 0.747, 14.561]]}, "structure_after_r2SCAN": {"cell_angstrom": [10.5, 10.5, 28.0], "elements": "Si O O O O O O Si O Si O O Si O Si Si O O O O O O O Si O Si Si Si O Si O O Si O Si O O O Si Si O O O O O O Si Si O O O O O O Si Si O O O O O Si Si O O O O Si O Si O Si O Hf Hf O Hf Hf Hf O O Hf Hf O O Hf Hf O Hf O O O O O O O Hf O Hf Hf O O O Hf O O O O O O Hf O O Hf O O O Hf O O O Hf O O O Hf O Hf O O O O O O O Hf Hf O Hf Hf O O O O O O O Dy O O O Gd Gd Dy", "tags": "0001010101010001011001101010100111000001011010011110001100101100101111101222212122212212112121222111122122112211111112222221122111212121122121111111111111", "positions_angstrom": [[4.192, 7.309, 6.316], [10.113, 2.678, 6.992], [5.676, 0.878, 5.194], [7.071, 6.997, 12.043], [7.445, 2.252, 6.7], [4.533, 6.915, 12.764], [2.158, 2.069, 6.471], [5.647, 7.859, 12.018], [2.629, 6.923, 6.089], [2.373, 3.476, 12.212], [1.363, 6.406, 8.417], [5.083, 2.864, 10.374], [7.486, 5.762, 8.65], [6.693, 7.176, 8.537], [5.198, 10.013, 6.013], [8.091, 0.36, 9.785], [8.448, 8.192, 6.45], [7.889, 5.253, 10.099], [0.335, 8.83, 9.411], [10.499, 6.681, 6.049], [5.989, 3.708, 5.326], [0.483, 1.074, 9.491], [4.059, 0.185, 10.793], [3.377, 1.341, 7.266], [0.359, 0.853, 14.52], [1.363, 6.176, 6.789], [0.281, 5.69, 12.164], [5.959, 2.256, 6.076], [5.513, 1.465, 12.581], [1.162, 3.162, 7.152], [6.44, 9.789, 7.034], [6.6, 0.65, 10.288], [1.219, 7.473, 9.688], [1.396, 10.183, 11.384], [8.837, 1.728, 7.297], [5.156, 6.067, 5.957], [8.263, 9.516, 8.853], [6.666, 4.734, 7.696], [5.213, 7.354, 9.154], [2.921, 9.593, 11.182], [4.788, 8.552, 5.41], [6.348, 4.578, 11.976], [5.008, 5.745, 9.892], [4.737, 2.256, 7.176], [5.966, 8.948, 13.142], [1.644, 3.34, 8.708], [6.424, 5.077, 6.102], [5.288, 1.322, 11.023], [0.935, 4.223, 12.014], [3.603, 4.473, 11.78], [1.176, 6.413, 13.309], [8.926, 6.031, 7.967], [8.643, 1.626, 8.904], [3.774, 10.405, 6.682], [7.664, 5.528, 11.661], [0.184, 10.208, 10.302], [4.245, 7.67, 7.914], [7.83, 5.786, 5.602], [5.293, 8.292, 10.48], [1.404, 4.589, 6.466], [3.176, 9.276, 12.767], [9.51, 0.922, 15.289], [8.938, 6.659, 6.456], [8.978, 0.225, 6.684], [1.457, 8.736, 14.793], [2.813, 1.052, 8.764], [0.472, 6.597, 10.822], [1.802, 1.992, 9.597], [2.61, 2.824, 13.654], [5.008, 4.423, 10.953], [9.203, 10.468, 10.934], [8.029, 9.513, 7.242], [6.048, 9.888, 16.732], [9.587, 1.846, 21.897], [4.339, 9.68, 20.796], [0.84, 8.241, 22.32], [6.088, 1.844, 21.897], [0.82, 3.453, 17.034], [9.587, 7.096, 21.896], [4.28, 1.882, 18.075], [2.589, 8.563, 20.503], [7.836, 9.682, 20.799], [2.588, 7.092, 21.893], [4.344, 7.113, 18.465], [0.834, 5.8, 22.262], [0.838, 4.429, 20.794], [9.444, 5.971, 18.214], [7.833, 5.802, 22.269], [2.553, 0.861, 18.162], [0.754, 9.985, 18.546], [7.839, 2.995, 22.323], [7.805, 8.207, 15.105], [6.088, 3.315, 20.508], [9.487, 10.178, 16.472], [7.839, 8.244, 22.323], [4.337, 8.241, 22.322], [7.836, 4.432, 20.797], [9.597, 2.149, 16.478], [7.816, 8.572, 17.001], [6.047, 0.85, 18.126], [7.924, 9.954, 18.643], [2.588, 3.312, 20.502], [4.336, 2.992, 22.321], [4.259, 8.59, 17.12], [7.833, 0.553, 22.272], [9.576, 0.593, 20.312], [6.35, 4.813, 16.411], [2.287, 2.296, 11.084], [0.84, 2.991, 22.321], [2.583, 0.588, 20.311], [2.755, 5.803, 18.222], [7.766, 7.078, 18.424], [9.847, 7.622, 17.192], [2.721, 7.599, 13.76], [2.627, 8.183, 10.307], [4.025, 7.678, 15.276], [2.677, 9.969, 16.713], [0.838, 9.679, 20.795], [9.586, 8.567, 20.508], [6.083, 0.592, 20.311], [0.834, 0.55, 22.264], [4.338, 4.43, 20.794], [2.584, 5.838, 20.31], [4.413, 4.64, 18.643], [2.462, 4.592, 16.644], [6.088, 7.093, 21.896], [6.082, 5.841, 20.31], [6.037, 5.929, 18.162], [0.733, 2.117, 18.549], [9.544, 4.626, 16.709], [4.338, 0.55, 22.267], [7.869, 1.99, 18.443], [6.089, 8.566, 20.508], [6.03, 7.448, 16.784], [9.575, 5.842, 20.31], [7.79, 3.404, 16.969], [9.562, 0.837, 18.289], [9.587, 3.317, 20.508], [2.588, 1.843, 21.894], [0.894, 8.846, 16.662], [4.337, 5.799, 22.266], [2.142, 7.496, 17.374], [7.785, 4.608, 18.643], [0.82, 4.913, 18.633], [9.134, 5.451, 12.388], [4.297, 1.076, 15.084], [6.335, 2.118, 16.49], [6.139, 7.03, 14.639], [4.324, 9.938, 18.707], [8.162, 1.145, 14.534], [2.131, 2.014, 16.473], [4.212, 2.968, 16.078], [6.189, 0.338, 14.291], [2.425, 0.651, 14.202]]}, "notes_on_the_results": {"known_limit": "Where our DFT code holds a lanthanide's 4f shell in the core, it uses pslibrary's PAW files with an added f projector. That projector was set by agreement with VASP, so a repeat in VASP isn't wholly independent. "}, "run_times": ["melt and quench of 2 cells with the learned potential PET-MAD, 64 runs (154 atoms): 1,922 to 4,210 s each on 4 vCPUs (AMD EPYC, Intel Xeon).", "r²SCAN relaxation in VASP, 128 runs (154 atoms): 624 to 10,352 s each on 16 vCPUs (AMD EPYC, Intel Xeon).", "HSE06 single point in VASP, 4 runs (154 atoms): 999 to 1,909 s each on 16 vCPUs (AMD EPYC, Intel Xeon)."]}